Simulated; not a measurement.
{"formula": "Sr3ZrV2O9", "space_group": "C2", "property": "phonon spectrum", "method": {"name": "harmonic phonons by finite displacements in r²SCAN+U", "program": "Our DFT code for the forces and phonopy 4.13 for the interpolation, with our own scripts for the force constants and sums", "known_error": "In our tests of r²SCAN, 11 of 136 crystals with a measured structure had an imaginary mode, and in 7 crystals whose lowest mode was at 20i to 73i cm⁻¹, VASP's lay within 9 cm⁻¹ of it."}, "notes": ["The force constants are from frozen waves at 6 distinct wavevectors, on a superlattice that is at least 11 Å across.", "The LO–TO splitting is from Born charges and ε∞ found by perturbation theory in our DFT code with PBEsol+U, on the crystal as relaxed in PBEsol+U, with a U of 2.4 eV on V, so the longitudinal modes and the highest frequency are less sure than the rest.", "The zone's boundary is listed only where a wave doubles the cell.", "The dispersion's lines are in the reciprocal axes of the conventional cell, and run from Γ up to the wave that doubles the primitive cell. A point with * is interpolated, which is least sure for the lowest branches, and can make a real mode imaginary. At ζ = 0 the longitudinal modes have their shift for that direction.", "A negative frequency is an imaginary one.", "Wavevectors q are in the reciprocal axes of the conventional cell.", "The remaining notes are on the crystal's structure and ground state.", "r²SCAN+U can choose the wrong magnetic order, or give one to a crystal that really has none.", "A U can give moments to a compound with one d electron that really has none, as it does the metal SrVO₃, and VO₂, whose ions really pair.", "With a U, an order of the d orbitals can distort a crystal far more than it really does."], "caution": "Some of these results are doubtful; see the notes after them.", "values": {"has_imaginary_modes": true, "most_imaginary_frequency_cm-1": -91, "most_imaginary_at": "q = (0, 0, 1/2)", "highest_frequency_cm-1": 844, "optical_frequencies_at_gamma_cm-1": [88, 96, 98, 98, 103, 109, 112, 114, 116, 119, 122, 128, 133, 140, 148, 213, 219, 262, 264, 265, 272, 316, 322, 336, 338, 350, 352, 390, 397, 401, 409, 447, 450, 523, 546, 552, 565, 585, 599, 602, 778, 843], "frequencies_at_zone_boundary_cm-1": {"q = (0, 0, 1/2)": [-91, -80, -79, 77, 77, 85, 87, 110, 111, 125, 128, 132, 142, 148, 164, 171, 183, 183, 215, 233, 243, 261, 291, 296, 313, 314, 340, 346, 364, 379, 386, 412, 416, 425, 442, 470, 531, 552, 553, 588, 590, 599, 739, 790, 844], "q = (1, 0, 0)": [-67, 88, 88, 90, 101, 106, 106, 108, 113, 116, 145, 163, 174, 177, 182, 194, 213, 225, 230, 244, 248, 252, 279, 294, 298, 315, 319, 329, 352, 352, 370, 430, 432, 448, 450, 489, 497, 548, 549, 584, 585, 602, 760, 770, 821], "q = (1/2, 1/2, 0)": [-35, 87, 88, 92, 103, 104, 106, 108, 112, 119, 149, 163, 170, 176, 189, 190, 210, 216, 234, 249, 251, 258, 289, 292, 312, 319, 329, 337, 346, 357, 378, 424, 431, 441, 455, 465, 516, 545, 550, 568, 588, 607, 771, 775, 813], "q = (1/2, 1/2, 1/2)": [87, 89, 94, 96, 100, 102, 107, 116, 122, 131, 141, 155, 159, 170, 175, 191, 198, 219, 255, 261, 267, 276, 277, 285, 296, 311, 323, 333, 335, 374, 378, 379, 413, 449, 464, 476, 516, 540, 557, 572, 587, 605, 763, 769, 815], "q = (1, 0, 1/2)": [88, 89, 95, 97, 102, 104, 107, 111, 112, 124, 148, 152, 166, 166, 176, 186, 191, 217, 228, 232, 251, 260, 280, 280, 286, 318, 319, 328, 339, 371, 390, 394, 408, 450, 455, 505, 517, 534, 554, 557, 590, 601, 727, 781, 830]}, "dispersion_cm-1": {"(ζ, 0, 0)": {"ζ = 0": [0, 0, 0, 96, 98, 98, 102, 103, 109, 112, 115, 119, 119, 128, 130, 137, 140, 161, 219, 223, 262, 264, 272, 307, 316, 332, 338, 350, 350, 390, 397, 401, 404, 443, 450, 454, 527, 552, 563, 585, 590, 599, 716, 779, 843], "ζ = 1/2*": [-16, 61, 65, 93, 103, 107, 108, 109, 112, 116, 133, 134, 143, 154, 156, 166, 186, 188, 223, 236, 256, 265, 269, 287, 304, 315, 329, 334, 352, 379, 388, 415, 422, 445, 450, 478, 514, 547, 555, 584, 589, 602, 734, 778, 833], "ζ = 1": [-67, 88, 88, 90, 101, 106, 106, 108, 113, 116, 145, 163, 174, 177, 182, 194, 213, 225, 230, 244, 248, 252, 279, 294, 298, 315, 319, 329, 352, 352, 370, 430, 432, 448, 450, 489, 497, 548, 549, 584, 585, 602, 760, 770, 821]}, "(0, ζ, 0)": {"ζ = 0": [0, 0, 0, 88, 98, 98, 102, 105, 109, 114, 116, 119, 122, 127, 130, 133, 148, 153, 213, 249, 262, 265, 269, 315, 318, 322, 336, 346, 352, 390, 396, 397, 409, 437, 447, 451, 523, 546, 565, 569, 598, 602, 738, 778, 843], "ζ = 1/2*": [79, 88, 88, 94, 101, 108, 108, 111, 116, 120, 124, 149, 166, 176, 179, 213, 219, 225, 227, 237, 237, 274, 283, 295, 304, 304, 330, 341, 356, 381, 385, 398, 418, 454, 457, 462, 518, 539, 550, 573, 594, 598, 773, 775, 814], "ζ = 1": [-67, 88, 88, 90, 101, 106, 106, 108, 113, 116, 145, 163, 174, 177, 182, 194, 213, 225, 230, 244, 248, 252, 279, 294, 298, 315, 319, 329, 352, 352, 370, 430, 432, 448, 450, 489, 497, 548, 549, 584, 585, 602, 760, 770, 821]}, "(0, 0, ζ)": {"ζ = 0": [0, 0, 0, 89, 96, 98, 99, 103, 112, 112, 115, 116, 120, 124, 128, 140, 144, 159, 219, 240, 264, 265, 272, 313, 316, 336, 338, 342, 350, 390, 396, 401, 409, 427, 450, 456, 531, 551, 552, 585, 592, 599, 719, 791, 843], "ζ = 1/4*": [-55, -27, 15, 51, 51, 83, 99, 101, 103, 122, 122, 125, 130, 136, 155, 158, 163, 167, 223, 255, 261, 266, 266, 284, 313, 322, 346, 357, 363, 378, 383, 409, 415, 427, 441, 466, 531, 551, 553, 587, 590, 600, 729, 791, 844], "ζ = 1/2": [-91, -80, -79, 77, 77, 85, 87, 110, 111, 125, 128, 132, 142, 148, 164, 171, 183, 183, 215, 233, 243, 261, 291, 296, 313, 314, 340, 346, 364, 379, 386, 412, 416, 425, 442, 470, 531, 552, 553, 588, 590, 599, 739, 790, 844]}}, "density_of_states": {"bin_width_cm-1": 50, "percent_of_modes": [1, 9, 16, 10, 8, 9, 10, 7, 5, 5, 5, 7, 2, 0, 1, 3, 2], "percent_imaginary": 0.7}, "mean_frequency_cm-1": null, "zero_point_energy_meV_per_atom": null, "vibrational_entropy_J_per_K_mol_atoms": null, "isochoric_heat_capacity_J_per_K_mol_atoms": null}, "structure": {"cell": {"a": 9.733, "b": 5.561, "c": 6.856, "beta": 90.95}, "sites": [["Sr", "2a", 0, 0, 0], ["Sr", "4c", 0.1658, 0.4996, 0.327], ["Zr", "2b", 0, 0.9988, 0.5], ["V", "4c", 0.1665, 0.4971, 0.8409], ["O", "2a", 0, 0.5125, 0], ["O", "4c", 0.0868, 0.2521, 0.6805], ["O", "4c", 0.0898, 0.7326, 0.6737], ["O", "4c", 0.1701, 0.9962, 0.3249], ["O", "4c", 0.2499, 0.2827, 0.0049]], "relaxed_in": "r²SCAN+U (U = 1 eV on V)", "starting_structure": "a calculated one from the Alexandria database"}, "ground_state": {"method": "r²SCAN+U", "program": "our DFT code", "energy_above_hull_meV_per_atom": 20, "magnetic_order": "antiferromagnetic"}, "notes_on_the_results": {"notes": ["There are imaginary modes at 3 of the 6 wavevectors that were calculated. The lowest calculated mode is 91i cm⁻¹ at q = (0, 0, 1/2). It has 98% of its kinetic energy on O. O moves furthest. So the crystal would distort at 0 K, unless zero-point motion prevents it. Heat can make such a structure stable, which harmonic phonons can't show.", "The optical frequencies at Γ are without the shift of the longitudinal modes, which takes none above the highest.", "The sums over the modes don't count as values, since they need every mode to be real. With every imaginary mode, which is 0.7% of all, taken as a real one of the same size, the sums over the zone give a mean frequency of 316 cm⁻¹, a zero-point energy of 58.7 meV per atom, and at 298 K an entropy of 22.9 and a heat capacity of 20.0 J/(K·mol of atoms). The lowest gap in the spectrum runs from 607 to 693 cm⁻¹.", "The forces are those of its calculated antiferromagnetic order at 0 K.", "Its d or f orbitals are ordered, and how its modes split depends on which of their states the search found.", "The remaining notes are on the crystal's structure and ground state.", "The crystal's relaxation began in space group P-3m1 with 15 atoms in the primitive cell, and didn't keep that symmetry."]}, "run_times": {"this_property": ["Our DFT code, r²SCAN+U single point, 215 runs (spin-polarised): from 62 s (30 atoms, 144 k-points) to 6.2 min (60 atoms, 72 k-points) on 16 vCPUs (AMD EPYC), summing to 12 h.", "Our DFT code, PBEsol+U single point, 2 runs (30 atoms, 24 k-points, spin-polarised): 38 to 39 s each on 4 vCPUs (AMD EPYC).", "Our DFT code, PBEsol+U single point, 2 runs (30 atoms, spin-polarised): 44 s (128 k-points) and 49 s (120 k-points) on 16 vCPUs (AMD EPYC).", "Our DFT code, PBEsol+U search for the lowest filling of the orbitals (30 atoms, 8 k-points, spin-polarised, light settings): 1.9 min on 4 vCPUs (AMD EPYC).", "Our DFT code, PBEsol+U relaxation (30 atoms, 48 k-points, spin-polarised, 7 steps): 45 s on 16 vCPUs (AMD EPYC).", "Our DFT code, PBEsol+U single point with band energies, 3 runs (30 atoms, 120 k-points, spin-polarised): from 56 s (bands at 32 k-points) to 1.8 min (bands at 120 k-points) on 16 vCPUs (AMD EPYC), summing to 3.8 min.", "Our DFT code, PBEsol+U DFPT permittivity and Born charges with their ground state (30 atoms, 120 k-points, further k-points of its own for the field's response, spin-polarised): 6.3 min on 16 vCPUs (AMD EPYC).", "phonopy, phonon spectrum and thermal properties from given force constants (15 atoms): 7 s on 4 vCPUs (AMD EPYC).", "phonopy, phonon density of states from given force constants (15 atoms): 4 s on 4 vCPUs (AMD EPYC).", "phonopy, phonon dispersion from given force constants (15 atoms): 2 s on 4 vCPUs (AMD EPYC).", "Together these used 190 vCPU-hours."]}}